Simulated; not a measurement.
{"formula": "CaLaFeTiO6", "space_group": "Pc", "property": "magnetic ordering temperature, exchange couplings and magnons", "method": {"name": "r²SCAN+U (U = 2.5 eV on Fe and 1.4 eV on Ti) fit to collinear orders' energies, with a classical Monte Carlo", "program": "The DFT code and UppASD 6.0.2", "known_error": "On oxides and fluorides with a U it was mostly too low, and came within a quarter of the measured ordering temperature for 7 of 9 in our first test but only 1 of 11 in a second, where it gave 0.1 to 2 times the measured one, and it was far too high for a ferromagnetic iodide."}, "notes": ["The couplings are from the energies of collinear orders, with the relaxed crystal held. 21 runs were made, in cells of up to 40 atoms. The k-meshes have 18 to 36 points.", "The Curie–Weiss temperature is much rougher than an ordering temperature, and can have the wrong sign where couplings compete.", "A coupling's neighbours are the number of such pairs that an atom of its first site has, on average.", "With the same couplings, quantum spins S would have mean-field and Curie–Weiss temperatures (S + 1)/S times as large as these classical ones.", "With a U the couplings and magnons may still be too strong. Classical spins order too low, which can hide that in the temperature.", "The remaining notes are on the crystal's structure and ground state.", "In our tests on oxides, the gap in r²SCAN with a U missed measured ones by 0.5 eV on average, and was about as often too wide as too narrow.", "r²SCAN+U can choose the wrong magnetic order, or give one to a crystal that really has none."], "caution": "Some of these results are doubtful; see the notes after them.", "values": {"neel_temperature_K": 25, "mean_field_temperature_K": 46, "curie_weiss_temperature_K": -72, "model_keeps_the_order": true, "magnon_bandwidth_meV": 6.1, "fastest_magnon_speed_km_per_s": 4.2, "mean_spins_with_what_they_induce_μB": {"Fe": 5.0}, "chief_couplings": [{"pair": "Fe–Fe", "distance_Å": 5.47, "neighbours": 2, "spins": "opposed", "J_meV": -0.49}, {"pair": "Fe–Fe", "distance_Å": 5.5, "neighbours": 8, "spins": "half opposed", "J_meV": -0.6}, {"pair": "Fe–Fe", "distance_Å": 5.53, "neighbours": 2, "spins": "parallel", "J_meV": -0.63}, {"pair": "Fe–Fe", "distance_Å": 7.76, "neighbours": 2, "spins": "opposed", "J_meV": -1.94}, {"pair": "Fe–Fe", "distance_Å": 7.78, "neighbours": 2, "spins": "opposed", "J_meV": -3.9}]}, "structure": {"cell": {"a": 5.474, "b": 5.533, "c": 9.497, "beta": 125.18}, "sites": [["Ca", "2a", 0, 0.2071, 0], ["La", "2a", 0.4849, 0.2808, 0.5007], ["Fe", "2a", 0.7397, 0.2508, 0.2497], ["Ti", "2a", 0.2419, 0.2497, 0.7516], ["O", "2a", 0.0672, 0.0318, 0.2889], ["O", "2a", 0.4032, 0.4649, 0.2071], ["O", "2a", 0.4827, 0.0372, 0.7122], ["O", "2a", 0.5682, 0.2658, 0.9963], ["O", "2a", 0.9227, 0.2293, 0.5038], ["O", "2a", 0.9966, 0.456, 0.7921]], "relaxed_in": "r²SCAN+U (U = 2.5 eV on Fe and 1.4 eV on Ti)", "starting_structure": "a calculated one from the Materials Project"}, "ground_state": {"method": "r²SCAN+U", "program": "dft", "energy_above_hull_meV_per_atom": 13, "magnetic_order": "antiferromagnetic"}, "notes_on_the_results": {"notes": ["They are fitted to E = −Σ J e·e over pairs of unit vectors, so a positive J favours parallel spins. There are 8 couplings, out to 7.8 Å, which take in those of longer bonds. The fit misses the energies by 0.02 meV per spin, where those energies span 15 meV per spin.", "All of one atom's couplings add up to: Fe +11.9 meV. In such a sum each counts as positive where it favours this order. In the model, parallel spins lie 15 meV per spin above this order, with the structure held.", "This order isn't quite stable in the model, but cooling it in UppASD finds nothing that is lower by a thousandth of its energy.", "The magnons are from linear spin-wave theory without anisotropy. The long waves' speed in the slowest direction couldn't be settled."]}, "run_times": {"this_property": ["r²SCAN+U single point, 20 runs (spin-polarised): from 17 s (20 atoms, 36 k-points) to 52 s (40 atoms, 24 k-points) on 16 vCPUs (AMD EPYC), summing to 11 min.", "r²SCAN+U single point (20 atoms, 36 k-points, spin-polarised): 39 s on 4 vCPUs (AMD EPYC).", "UppASD, classical Heisenberg Monte Carlo temperature scan with the model's ground state and spin waves (4 spins and 32 couplings per cell, supercells of some thousands of spins): 17 s on 16 vCPUs (AMD EPYC).", "Together these used 3.0 vCPU-hours."]}}